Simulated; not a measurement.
{"formula": "Li2V(CO3)2", "space_group": "P2_1/c", "property": "effective masses", "method": {"name": "r²SCAN+U without spin–orbit coupling or phonons, as the bare bands' conductivity masses, averaged over each edge's carriers at 300 K", "program": "The DFT code and BoltzTraP2 26.3.1"}, "notes": ["A carrier's mass is the harmonic mean over directions.", "The distance to the next band is the least at one k-point, among the states within 0.1 eV of the edge.", "The moments are held in their order, which a real crystal may have lost at 300 K. Another order, even of nearly the same energy, can halve or double a heavy mass.", "Values are capped at 50 mₑ. A heavier mass is only rough, and the interpolation's noise can make it far too light.", "These masses can depend strongly on the U, and with the same U two codes differed by a quarter in one of our tests. Real carriers in such a crystal may hop as small polarons, which are left out.", "Coordinates of k are in the reciprocal axes of the conventional cell.", "The remaining notes are on the crystal's structure and ground state.", "In our tests on oxides, the gap in r²SCAN with a U missed measured ones by 0.5 eV on average, and was about as often too wide as too narrow.", "r²SCAN+U can choose the wrong magnetic order, or give one to a crystal that really has none."], "caution": "Some of these results are doubtful; see the notes after them.", "structure": {"cell": {"a": 4.845, "b": 5.737, "c": 9.279, "beta": 119.17}, "sites": [["Li", "4e", 0.318, 0.242, 0.7991], ["V", "2a", 0, 0, 0], ["C", "4e", 0.3689, 0.7889, 0.3649], ["O", "4e", 0.1105, 0.7458, 0.3644], ["O", "4e", 0.3665, 0.5996, 0.7424], ["O", "4e", 0.3652, 0.2268, 0.013]], "relaxed_in": "r²SCAN+U (U = 1 eV on V)", "starting_structure": "a calculated one from the Materials Project"}, "values": {"electron_mass_mₑ": 3.7, "electron_masses_by_direction_mₑ": {"at 18° from the normal to the bc plane": 2.5, "along b": 4.7, "at 18° from c": 5.3}, "electron_density_of_states_mass_mₑ": 7.0, "effective_density_of_conduction_states_at_300_K_per_cm3": 4.6e+20, "conduction_bottom_at": "zone-boundary point k = (0.5, 0.5, −0.5)", "distance_to_the_next_conduction_band_of_its_spin_eV": 0.22, "hole_mass_mₑ": 11, "hole_masses_by_direction_mₑ": {"along a": 3.9, "along b": "over 50", "normal to the ab plane": "over 50"}, "hole_density_of_states_mass_mₑ": 15, "effective_density_of_valence_states_at_300_K_per_cm3": 1.4e+21, "valence_top_at": "zone-boundary point k = (0.5, 0.5, −0.5)", "distance_to_the_next_valence_band_of_its_spin_eV": 0.14}, "ground_state": {"method": "r²SCAN+U", "program": "dft", "energy_above_hull_meV_per_atom": 65, "magnetic_order": "antiferromagnetic"}, "notes_on_the_results": {"notes": ["Holes, whose edge lies at the zone-boundary point k = (0.5, 0.5, −0.5): 3.87 mₑ along a, 110 along b and 540 normal to the ab plane, with a harmonic mean of 11.1. Their density-of-states mass, with all bands and valleys, is 14.7 mₑ. At the edge's own wavevector, the next band of its spin lies 0.28 eV lower. Among the states within 0.1 eV of the edge, that vertical distance falls to about 0.14 eV.", "The remaining notes are on the crystal's structure and ground state.", "The crystal's relaxation moved far from the starting structure.", "Another structure of this formula, one from the Materials Project in space group R-3, lies 5 meV per atom below the crystal."], "on_the_method": {"known_error": "We have no test on magnets or on bands as narrow as its electrons' and holes', whose masses depend strongly on the functional and the U, and whose real carriers often hop as small polarons."}}, "run_times": {"this_property": ["r²SCAN+U single point with band energies, 6 runs (22 atoms, 180 k-points, spin-polarised): from 25 s (bands at 2 k-points) to 68 s (bands at 301 k-points) on 16 vCPUs (Intel Xeon), summing to 4.8 min.", "BoltzTraP2, band interpolation and Boltzmann transport (22 atoms, 12 bands, 654 irreducible k-points): 18 s on 4 vCPUs (AMD EPYC).", "Together these used 78 vCPU-minutes."]}}